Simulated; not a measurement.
{"formula": "BaCdSbF", "space_group": "P4/nmm", "property": "Seebeck coefficient against doping and temperature", "of": {"carriers": "electrons"}, "method": {"name": "Boltzmann equation at a constant relaxation time, on r²SCAN's bands with spin–orbit coupling and without rVV10", "program": "The DFT code and BoltzTraP2 26.3.1", "known_error": "In our tests on 18 doped crystals with gaps under 1 eV in r²SCAN, it missed 76 measured coefficients by 24 μV/K in the median, and nine in ten by under 100. Our checks add no k-points between the lines that a note describes, so a value can occasionally be off by several times what they show, above all where many bands cross near an edge, as in a supercell."}, "notes": ["The undoped values hang on the gap, and the coefficient above all on the assumption that electrons and holes have the same relaxation time. At 300 K they hold only for a perfect crystal, since a real one's defects can outnumber so few carriers.", "Each mass is that of one parabolic band with as many electrons and the same conductivity or Seebeck coefficient. Those are of the electrons alone, and count the undoped crystal's own among them.", "While one sign of carrier conducts, the coefficient depends on how the relaxation time changes with energy, and not on its length. The second set of values has scattering in proportion to the density of states, which in doped crystals missed measurements by more, nearly always falling short, and sometimes had the wrong sign.", "The highest power factor is sought among the dopings of 10¹⁷ to 10²¹ per cm³ that give the coefficient the carriers' own sign, and leave the Fermi level within 0.5 eV of the gap.", "Doping only moves the Fermi level in the static crystal's bands, which is crude at 10²¹ per cm³. Phonon drag and polarons are left out, and whether the crystal can be so doped or so heated isn't calculated.", "The remaining notes are on the crystal's structure and ground state.", "Without spin–orbit coupling, a narrow gap in r²SCAN+rVV10 of a compound of Sb, Te, Hg or Tl can be too wide as well as too narrow.", "With spin–orbit coupling a gap in r²SCAN+rVV10 is usually too narrow, so it needn't be nearer the real one than the gap without."], "caution": "Some of these results are doubtful; see the notes after them.", "structure": {"origin_choice": 2, "cell": {"a": 4.595, "c": 9.659}, "sites": [["Ba", "2c", 0.25, 0.25, 0.3601], ["Cd", "2a", 0.75, 0.25, 0], ["Sb", "2c", 0.25, 0.25, 0.8126], ["F", "2b", 0.75, 0.25, 0.5]], "relaxed_in": "r²SCAN+rVV10", "starting_structure": "a measured one from the Crystallography Open Database"}, "values": {"net_doping_per_cm3": [1e+18, 1e+19, 1e+20, 1e+21], "seebeck_coefficient_microvolt_per_K": {"300 K": [-367, -182, -44, null], "600 K": [-294, -255, -83, null], "900 K": [-146, -230, -114, null]}, "seebeck_coefficient_with_scattering_by_density_of_states_microvolt_per_K": {"300 K": [-313, -135, -36, null], "600 K": [-336, -219, -66, null], "900 K": [-248, -236, -91, null]}, "seebeck_coefficient_by_axis_microvolt_per_K": {"a": {"300 K": [-368, -184, -44, null], "600 K": [-293, -256, -84, null], "900 K": [-145, -231, -114, null]}, "c": {"300 K": [-329, -137, -4, null], "600 K": [-351, -194, -24, null], "900 K": [-257, -210, -48, null]}}, "conductivity_over_relaxation_time_1e18_per_ohm_m_s": {"300 K": [0.13, 1.3, 11, null], "600 K": [0.21, 1.2, 11, null], "900 K": [0.88, 1.5, 10, null]}, "conductivity_over_relaxation_time_by_axis_1e18_per_ohm_m_s": {"a": {"300 K": [0.19, 1.9, 17, null], "600 K": [0.31, 1.8, 16, null], "900 K": [1.3, 2.2, 16, null]}, "c": {"300 K": [0.0096, 0.083, 0.23, null], "600 K": [0.0089, 0.054, 0.22, null], "900 K": [0.023, 0.046, 0.2, null]}}, "undoped_seebeck_coefficient_microvolt_per_K": {"300 K": -243, "600 K": -162, "900 K": -124}, "undoped_seebeck_coefficient_with_scattering_by_density_of_states_microvolt_per_K": {"300 K": -541, "600 K": -312, "900 K": -244}, "undoped_seebeck_coefficient_by_axis_microvolt_per_K": {"a": {"300 K": -235, "600 K": -159, "900 K": -123}, "c": {"300 K": -698, "600 K": -385, "900 K": -260}}, "undoped_conductivity_over_relaxation_time_1e18_per_ohm_m_s": {"300 K": 0.0016, "600 K": 0.15, "900 K": 0.84}, "undoped_conductivity_over_relaxation_time_by_axis_1e18_per_ohm_m_s": {"a": {"300 K": 0.0024, "600 K": 0.22, "900 K": 1.2}, "c": {"300 K": 8.3e-05, "600 K": 0.0053, "900 K": 0.022}}, "undoped_carriers_of_each_sign_per_cm3": {"300 K": 8300000000000000.0, "600 K": 8.6e+17, "900 K": 5.2e+18}, "fermi_level_above_the_conduction_band_bottom_eV": {"300 K": [-0.04, 0.03, 0.2, null], "600 K": [-0.12, -0.02, 0.19, null], "900 K": [-0.13, -0.06, 0.18, null]}, "conductivity_mass_in_electron_masses": {"300 K": [0.21, 0.22, 0.25, null], "600 K": [0.23, 0.23, 0.26, null], "900 K": [0.24, 0.25, 0.27, null]}, "seebeck_mass_in_electron_masses": {"300 K": [0.37, 0.38, 0.32, null], "600 K": [0.36, 0.36, 0.31, null], "900 K": [0.34, 0.34, 0.3, null]}, "highest_power_factor_over_relaxation_time_1e10_W_per_m_K2_s": {"300 K": 4.6, "600 K": 10, "900 K": 15}, "doping_at_that_power_factor_per_cm3": {"300 K": 2e+19, "600 K": 3e+19, "900 K": 5e+19}, "seebeck_coefficient_at_that_power_factor_microvolt_per_K": {"300 K": -135, "600 K": -160, "900 K": -158}, "gap_of_these_bands_eV": 0.37}, "ground_state": {"method": "r²SCAN+rVV10", "program": "dft", "energy_above_hull_meV_per_atom": 0, "magnetic_order": "none"}, "notes_on_the_results": {"notes": ["The undoped crystal's own electrons and holes change the coefficient by 10 μV/K or more up to 10¹⁸ per cm³ at 600 K and up to 10¹⁹ at 900 K, and the second set's often at heavier doping and lower temperature too. Those values hang on the gap, and on giving electrons and holes the same relaxation time. r²SCAN usually makes a gap too narrow. HSE06 gives these bands a gap of 0.65 eV.", "The bands have a gap of 0.37 eV, against a gap of 0.57 eV without spin–orbit coupling.", "Within 0.3 eV of their bottom, the conduction bands have minima at Γ (one valley).", "The sums count the calculated bands' states within 1.2 eV of the band edges, with BoltzTraP2's limit on the Fermi function's argument (fd._FD_XMAX) set to 60. For the second set, our script finds the mean squared velocity at each energy in bins of 0.005 meV, on up to eight randomly shifted k-meshes.", "BoltzTraP2 interpolated the bands from 270 k-points that symmetry leaves distinct, and misses further points near the edges by about 1 meV. The crystal's lattice planes lie up to 9.7 Å apart, so each k-point near a band edge was put on a line of 12 across the zone, at right angles to those planes. As a check, the sums were repeated with lines of half as many, and with a Fourier series that is smoother from one line to the next, each time with other random shifts. That changes the given tables of Seebeck coefficients and conductivities by 1% or less, with a coefficient's size taken as at least 86 μV/K and at most 500.", "A null Seebeck coefficient at one doping is where the Fermi level would lie over 0.5 eV beyond the gap, which wasn't calculated.", "The values without an axis are for grains of all orientations side by side. It can conduct under 5% as well along c as it does at best, so the coefficient there is of little use, and a few carriers of the other sign can set it."]}, "run_times": {"this_property": ["r²SCAN single point, 2 runs (8 atoms): 10 s (75 k-points) and 10 s (192 k-points) on 4 vCPUs.", "r²SCAN single point with band energies, 6 runs (8 atoms, 100 k-points): from 9 s (bands at 3 k-points) to 31 s (bands at 72 k-points) on 4 vCPUs, summing to 78 s.", "r²SCAN+SOC single point with band energies, 4 runs (8 atoms, 100 k-points): from 12 s (bands at 30 k-points) to 19 s (bands at 66 k-points) on 16 vCPUs (AMD EPYC), summing to 59 s.", "r²SCAN+SOC single point with band energies (8 atoms, 100 k-points, bands at 99 k-points): 2.1 min on 4 vCPUs (Intel Xeon).", "BoltzTraP2, band interpolation and Boltzmann transport, 3 runs (8 atoms, 4 bands): from 9 s (270 irreducible k-points) to 11 s (225 irreducible k-points) on 4 vCPUs (AMD EPYC), summing to 31 s.", "BoltzTraP2, band interpolation and search for valleys (8 atoms, 4 bands, 177 irreducible k-points): 4 s on 4 vCPUs (Intel Xeon).", "Together these used 33 vCPU-minutes."]}}